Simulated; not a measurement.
{"formula": "PuI2F", "space_group": "R3m", "property": "effective masses", "method": {"name": "r²SCAN+rVV10 without spin–orbit coupling or phonons, as the bare bands' conductivity masses, averaged over each edge's carriers at 300 K", "program": "The DFT code and BoltzTraP2 26.3.1"}, "notes": ["A carrier's mass is the harmonic mean over directions.", "The distance to the next band is the least at one k-point, among the states within 0.1 eV of the edge.", "The masses are averaged over magnetic domains.", "A density-of-states mass is that of one band with both spins which would hold as many carriers.", "The moments are held in their order, which a real crystal may have lost at 300 K. Another order, even of nearly the same energy, can halve or double a heavy mass.", "In reality an actinide's 5f bands are much changed by spin–orbit coupling and by correlation, which are left out, so the figures for any edge that is made of them are only a rough guide.", "Coordinates of k are in the reciprocal axes of the conventional cell.", "The remaining notes are on the crystal's structure and ground state.", "A partly filled 5f shell has several states in r²SCAN, and a calculation can end in one that is up to 0.1 eV per atom above the lowest, with another gap and another ranking of the magnetic orders.", "r²SCAN puts the filled 5f levels of plutonium too high and the empty ones too low, so the real gap may be much wider than r²SCAN's, as it was by 1.5 to 2 eV in our tests of three dioxides.", "With spin–orbit coupling a gap in r²SCAN+rVV10 is usually too narrow, so it needn't be nearer the real one than the gap without.", "r²SCAN+rVV10 can choose the wrong magnetic order, or give one to a crystal that really has none."], "caution": "Some of these results are doubtful; see the notes after them.", "values": {"electron_mass_mₑ": 8.7, "electron_masses_by_direction_mₑ": {"in the ab plane": 6.6, "along c": 24}, "electron_density_of_states_mass_mₑ": 9.2, "effective_density_of_conduction_states_at_300_K_per_cm3": 7e+20, "conduction_bottom_at": "zone-boundary point k = (0.5, 0, 0.5)", "distance_to_the_next_conduction_band_of_its_spin_eV": 0.03, "distance_to_the_conduction_bottom_of_the_other_spin_eV": 1.45, "hole_mass_mₑ": 4.9, "hole_masses_by_direction_mₑ": {"in the ab plane": 3.8, "along c": 12}, "hole_density_of_states_mass_mₑ": 3.1, "effective_density_of_valence_states_at_300_K_per_cm3": 1.4e+20, "valence_top_at": "zone-boundary point k = (0.5, 0, 0.5)", "distance_to_the_next_valence_band_of_its_spin_eV": 0.19, "distance_to_the_valence_top_of_the_other_spin_eV": 1.0}, "structure": {"cell": {"a": 4.196, "c": 23.385}, "sites": [["Pu", "3a", 0, 0, 0], ["I", "3a", 0, 0, 0.2399], ["I", "3a", 0, 0, 0.4268], ["F", "3a", 0, 0, 0.6661]], "relaxed_in": "r²SCAN+rVV10", "starting_structure": "a calculated one from the Alexandria database"}, "ground_state": {"method": "r²SCAN+rVV10", "program": "dft", "energy_above_hull_meV_per_atom": 0, "magnetic_order": "ferromagnetic", "kind_of_order_is_decided_in_this_method": false}, "notes_on_the_results": {"notes": ["HSE06 puts the conduction bottom at Γ, so the electrons' masses may differ from these.", "HSE06 puts the valence top at zone-boundary point k = (0, 0, 1.5), so the holes' masses may differ from these.", "The gap of these bands, 0.47 eV, is well under HSE06's, 2.57, so their edges may be other states than the real ones, or have other shapes.", "The remaining notes are on the crystal's structure and ground state.", "The ground state's moments on plutonium are the spins alone, without the orbital moments that spin–orbit coupling brings. The real moments on plutonium, and their order, may be quite different, or they may vanish.", "The magnetic order is undecided, since the lowest states are too close to rank with confidence.", "A distortion to a lower symmetry strains the crystal by up to 0.3% and shifts atoms by up to 0.02 Å, which is averaged out in the structure that is given."], "on_the_method": {"known_error": "We have no test on magnets or on bands as narrow as its electrons' and holes', whose masses depend strongly on the functional, and whose real carriers often hop as small polarons."}}, "run_times": {"this_property": ["r²SCAN+rVV10 single point with band energies, 4 runs (4 atoms, 324 k-points, spin-polarised): from 49 s (bands at 141 k-points) to 1.7 min (bands at 320 k-points) on 16 vCPUs, summing to 4.8 min.", "r²SCAN+rVV10 single point with band energies (4 atoms, 324 k-points, bands at 1 k-point, spin-polarised): 5.0 min on 4 vCPUs (Intel Xeon).", "BoltzTraP2, band interpolation and Boltzmann transport (4 atoms, 4 bands, 336 irreducible k-points): 6 s on 4 vCPUs (AMD EPYC).", "Together these used 98 vCPU-minutes."]}}